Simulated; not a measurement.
{"formula": "Sc4TiIn3", "space_group": "I4/mmm", "property": "electric field gradients and quadrupole couplings", "method": {"name": "r²SCAN", "program": "dft", "known_error": "In our tests on 74 crystals, none a known magnet or with a U, 83 quadrupole couplings lay typically 10% from the measured ones, but small ones can be far off, and in four salts with nearly degenerate d orbitals Fe's Mössbauer splittings were mostly 1.6 to 3 times too large."}, "notes": ["The gradients are for atoms at rest. Vzz is the tensor's principal value of largest size. A coupling is the size of eQVzz/h, for the isotope's tabulated quadrupole moment Q (Stone, IAEA, INDC(NDS)-0833, 2021). A site's number counts its element's sites in the structure's order.", "Spin–orbit coupling is left out, which can move the gradients at and beside In. In our tests it moved some heavy elements' by next to nothing, and Bi's in Bi₂Se₃ by over half.", "The gradients are those of the magnetic state, whose order, uneven filling of the orbitals or slight distortion can give a site a gradient or an asymmetry that the structure's symmetry forbids. Where it makes a site's atoms differ, the largest is given. An NQR line leaves out the hyperfine field of that order, which would split it.", "The remaining notes are on the crystal's structure and ground state.", "r²SCAN can give a metal moments that are too large, or that the real one lacks, and can choose the wrong order."], "caution": "Some of these results are doubtful; see the notes after them.", "values": {"sites": {"Sc": {"Vzz_1e21_V_per_m2": -0.81, "asymmetry": 0.76, "isotope": "45Sc", "quadrupole_coupling_size_MHz": 4.31, "highest_NQR_line_MHz": 0.868}, "Ti": {"Vzz_1e21_V_per_m2": -0.54, "asymmetry": 0.0, "isotope": "49Ti", "quadrupole_coupling_size_MHz": 3.23, "highest_NQR_line_MHz": 0.693}, "In1": {"Vzz_1e21_V_per_m2": 4.87, "asymmetry": 0.0, "Vzz_axis": "along c", "isotope": "115In", "quadrupole_coupling_size_MHz": 91.0, "highest_NQR_line_MHz": 15.2}, "In2": {"Vzz_1e21_V_per_m2": -4.51, "asymmetry": 0.0, "Vzz_axis": "along c", "isotope": "115In", "quadrupole_coupling_size_MHz": 84.1, "highest_NQR_line_MHz": 14.0}}}, "structure": {"cell": {"a": 4.95, "c": 14.412}, "sites": [["Sc", "8g", 0, 0.5, 0.1247], ["Ti", "2a", 0, 0, 0], ["In", "2b", 0, 0, 0.5], ["In", "4e", 0, 0, 0.2438]], "relaxed_in": "r²SCAN", "starting_structure": "a calculated one from the Alexandria database"}, "ground_state": {"method": "r²SCAN", "program": "dft", "energy_above_hull_meV_per_atom": 6, "magnetic_order": "antiferromagnetic", "kind_of_order_is_decided_in_this_method": false}, "notes_on_the_results": {"notes": ["By Löwdin's projections, In1's p orbital along the axis of Vzz holds 0.87 electrons, and the two across it 1.03 each on average; In2's p orbital along the axis of Vzz holds 0.97 electrons, and the two across it 0.84 each on average. These counts move charge from anions to cations, so they compare only between sites with like neighbours, and to about 0.03 electron. In our tests an imbalance of under 0.2 electron followed the gradient poorly.", "At Sc and Ti, a coarser mesh of k-points may change the gradient by up to a quarter, or by 0.04 × 10²¹ V/m² where it is small.", "The remaining notes are on the crystal's structure and ground state.", "The magnetic order is undecided, since the lowest states are too close to rank with confidence."]}, "run_times": {"this_property": ["r²SCAN single point with electric field gradients, 2 runs (16 atoms, spin-polarised): 18 s (256 k-points) and 39 s (486 k-points) on 16 vCPUs (AMD EPYC).", "r²SCAN single point (16 atoms, 256 k-points, spin-polarised): 33 s on 16 vCPUs (AMD EPYC).", "Together these used 24 vCPU-minutes."]}}